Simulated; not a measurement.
{"formula": "C4H8CdF4MoN2O4", "space_group": "P3_221", "property": "band gap", "method": {"name": "HSE06, without phonons or spin–orbit coupling, but for the values that name the coupling", "program": "dft"}, "structure": {"cell": {"a": 7.394, "c": 15.803}, "sites": [["N", "3a", 0.05, 0, "2/3"], ["N", "3a", 0.4235, 0, "2/3"], ["H", "6c", 0.0155, 0.3735, 0.5792], ["H", "6c", -0.026, 0.8125, 0.5595], ["H", "6c", 0.1953, 0.5042, 0.2292], ["H", "6c", 0.19, 0.5751, 0.0689], ["Cd", "3a", 0.7376, 0, "2/3"], ["Mo", "3b", 0.497, 0, "1/6"], ["C", "6c", 0.1048, 0.1954, 0.2745], ["C", "6c", 0.1075, 0.3843, 0.2755], ["O", "6c", 0.1362, 0.428, 0.0811], ["O", "6c", 0.1789, 0.7297, 0.8775], ["F", "6c", 0.1714, 0.3625, 0.878], ["F", "6c", 0.1553, 0.5244, 0.7319]], "relaxed_in": "r²SCAN+rVV10", "starting_structure": "a measured one from the Crystallography Open Database"}, "values": {"band_gap_eV": 4.43, "gap_type": "indirect, but nearly direct", "valence_top_at": "Γ", "conduction_bottom_at": "A", "least_direct_gap_eV": 4.44, "least_direct_gap_at": "Γ", "band_gap_with_spin_orbit_eV": 4.42}, "ground_state": {"method": "r²SCAN+rVV10", "program": "dft", "energy_above_hull_meV_per_atom": 148, "band_gap_eV": 3.19, "magnetic_order": "none"}, "notes_on_the_results": {"notes": ["At their nearest, the two edges' k-points lie 0.20 Å⁻¹ apart.", "The gap with spin–orbit coupling is HSE06's, less the 0.01 eV that the coupling takes from the gap in r²SCAN on this structure."], "on_the_method": {"known_error": "In our tests on 35 oxides of early transition metals to which it gave over 4 eV, HSE06's gap was always wider than the measured one, mostly an edge of absorption, by 1.0 eV on average."}}, "run_times": {"this_property": ["HSE06 single point with band energies (72 atoms, 9 k-points, bands at 4 k-points): 2.1 min on 16 vCPUs (AMD EPYC).", "r²SCAN single point, 2 runs (72 atoms): 11 s (18 k-points) and 20 s (75 k-points) on 16 vCPUs (AMD EPYC).", "r²SCAN single point with band energies, 2 runs (72 atoms, 18 k-points): 17 s (bands at 6 k-points) and 18 s (bands at 15 k-points) on 16 vCPUs (AMD EPYC).", "r²SCAN+SOC single point with band energies (72 atoms, 18 k-points, with a search for the band edges over many further k-points): 3.8 min on 16 vCPUs (AMD EPYC).", "Together these used 1.8 vCPU-hours.", "Of these, the runs added for a study of the band edges with spin–orbit coupling (methods run: r²SCAN, r²SCAN+SOC) used 78 vCPU-minutes.", "A calculation may also rest on runs that weren't added for it."]}}